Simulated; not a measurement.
{"series": "on α-cristobalite SiO₂(101) with 4.9 single silanols per nm²: first AlL₃ binds at O–H and loses L as HL; and in this step H₂O₂ puts one oxygen into the grafted atom's bond to L", "what_changes": "the ligand L", "about": "These values are gathered from the members' own records, and the series may have further members that aren't given here. A pair of members is compared in the methods that have both. The methods disagree on it if two put it in opposite orders, each by more than any stated margin, and it's otherwise too close to tell if one is within that margin. Signs are counted likewise. A percentage is null where the mean size is within the margin. Agreement between methods doesn't show that they're right.", "quantities": [{"quantity": "the barrier from the lowest earlier minimum on the surface to the saddle, in eV", "methods_and_checks": ["Plane-wave PAW DFT on slabs in VASP 6.6.1, with no zero-point terms. A learned potential proposed the structures, r²SCAN+rVV10 converged them, and any other method is a single point on those. This sort of step hasn't been checked against measurements. Where 17 of our saddles' energies from the gas were set against experiments, mostly for small molecules on silicon and metals, r²SCAN+rVV10 was off by 0.38 eV on average (70% of their mean size), and too low in 16. On the same structures the error was 0.30 eV (55%) in rev-vdW-DF2, 0.28 eV (51%) in RPBE. These checks, and any counts of repeated searches, are from calculations in our DFT code, another code. On our DFT code's structures for 81 cases, VASP's barriers and energies differed from that code's by a mean 0.016 eV in r²SCAN+rVV10 (1.4% of their mean size), by 0.009 eV or less in HSE06-D3(BJ) and RPBE (under 1%), and by 0.031 eV in rev-vdW-DF2 (3%). In the 38 quickest of 64 cases that were repeated whole, r²SCAN+rVV10's values differed by a median 0.013 eV (1%). But three of those searches ended with another path or site, and had values up to fourfold, or 1.5 eV, apart. RPBE has no dispersion term, so can put a state that dispersion binds, as it does a large adsorbed molecule, far too high. The methods' agreement is therefore also counted without it. A value “on a cluster” is a hybrid's on the slab, corrected to the named method on a cluster that is cut from it, and so isn't independent of that hybrid's."], "agreement": {"margin": 0.03, "all methods but RPBE": {"on_each_pair's_order": {"agree": 1, "disagree": 0}}, "all methods": {"on_each_pair's_order": {"agree": 0, "disagree": 0, "too_close_to_tell": 1}}, "HSE06-D3(BJ) against r²SCAN+rVV10": {"on_each_pair's_order": {"agree": 1, "disagree": 0}, "mean_difference": 0.38, "mean_absolute_difference_as_percent_of_the_mean_size": 66.7}, "rev-vdW-DF2 against r²SCAN+rVV10": {"on_each_pair's_order": {"agree": 1, "disagree": 0}, "mean_difference": -0.205, "mean_absolute_difference_as_percent_of_the_mean_size": 36.0}, "RPBE against r²SCAN+rVV10": {"on_each_pair's_order": {"agree": 0, "disagree": 0, "too_close_to_tell": 1}, "mean_difference": -0.385, "mean_absolute_difference_as_percent_of_the_mean_size": 67.5}}}, {"quantity": "the largest rise on the whole way from the reactants to the products, any desorption included, in eV"}, {"quantity": "the saddle's energy from the gas, in eV", "methods_and_checks": ["Plane-wave PAW DFT on slabs in VASP 6.6.1, with no zero-point terms. A learned potential proposed the structures, r²SCAN+rVV10 converged them, and any other method is a single point on those. This sort of step hasn't been checked against measurements. Where 17 of our saddles' energies from the gas were set against experiments, mostly for small molecules on silicon and metals, r²SCAN+rVV10 was off by 0.38 eV on average (70% of their mean size), and too low in 16. On the same structures the error was 0.30 eV (55%) in rev-vdW-DF2, 0.28 eV (51%) in RPBE. These checks, and any counts of repeated searches, are from calculations in our DFT code, another code. On our DFT code's structures for 81 cases, VASP's barriers and energies differed from that code's by a mean 0.016 eV in r²SCAN+rVV10 (1.4% of their mean size), by 0.009 eV or less in HSE06-D3(BJ) and RPBE (under 1%), and by 0.031 eV in rev-vdW-DF2 (3%). In the 38 quickest of 64 cases that were repeated whole, r²SCAN+rVV10's values differed by a median 0.013 eV (1%). But three of those searches ended with another path or site, and had values up to fourfold, or 1.5 eV, apart. RPBE has no dispersion term, so can put a state that dispersion binds, as it does a large adsorbed molecule, far too high. The methods' agreement is therefore also counted without it. A value “on a cluster” is a hybrid's on the slab, corrected to the named method on a cluster that is cut from it, and so isn't independent of that hybrid's."], "agreement": {"margin": 0.03, "all methods but RPBE": {"on_each_pair's_order": {"agree": 1, "disagree": 0}}, "all methods": {"on_each_pair's_order": {"agree": 1, "disagree": 0}}, "HSE06-D3(BJ) against r²SCAN+rVV10": {"on_each_pair's_order": {"agree": 1, "disagree": 0}, "mean_difference": 0.46, "mean_absolute_difference_as_percent_of_the_mean_size": 131.4}, "rev-vdW-DF2 against r²SCAN+rVV10": {"on_each_pair's_order": {"agree": 1, "disagree": 0}, "mean_difference": -0.125, "mean_absolute_difference_as_percent_of_the_mean_size": 35.7}, "RPBE against r²SCAN+rVV10": {"on_each_pair's_order": {"agree": 1, "disagree": 0}, "mean_difference": 0.12, "mean_absolute_difference_as_percent_of_the_mean_size": 34.3}}}, {"quantity": "the adsorption energy, in eV", "methods_and_checks": ["Plane-wave PAW DFT on slabs in VASP 6.6.1, with no zero-point terms. A learned potential proposed the structures, r²SCAN+rVV10 converged them, and any other method is a single point on those. This sort of step hasn't been checked against measurements. Where 17 of our saddles' energies from the gas were set against experiments, mostly for small molecules on silicon and metals, r²SCAN+rVV10 was off by 0.38 eV on average (70% of their mean size), and too low in 16. On the same structures the error was 0.30 eV (55%) in rev-vdW-DF2, 0.28 eV (51%) in RPBE. These checks, and any counts of repeated searches, are from calculations in our DFT code, another code. On our DFT code's structures for 81 cases, VASP's barriers and energies differed from that code's by a mean 0.016 eV in r²SCAN+rVV10 (1.4% of their mean size), by 0.009 eV or less in HSE06-D3(BJ) and RPBE (under 1%), and by 0.031 eV in rev-vdW-DF2 (3%). In the 38 quickest of 64 cases that were repeated whole, r²SCAN+rVV10's values differed by a median 0.013 eV (1%). But three of those searches ended with another path or site, and had values up to fourfold, or 1.5 eV, apart. RPBE has no dispersion term, so can put a state that dispersion binds, as it does a large adsorbed molecule, far too high. The methods' agreement is therefore also counted without it. A value “on a cluster” is a hybrid's on the slab, corrected to the named method on a cluster that is cut from it, and so isn't independent of that hybrid's."], "agreement": {"margin": 0.03, "all methods but RPBE and CCSD(T) on a cluster and ωB97M-V on a cluster": {"on_each_pair's_order": {"agree": 1, "disagree": 0}}, "all methods": {"on_each_pair's_order": {"agree": 1, "disagree": 0}}, "HSE06-D3(BJ) against r²SCAN+rVV10": {"on_each_pair's_order": {"agree": 1, "disagree": 0}, "mean_difference": 0.08, "mean_absolute_difference_as_percent_of_the_mean_size": 8.7}, "rev-vdW-DF2 against r²SCAN+rVV10": {"on_each_pair's_order": {"agree": 1, "disagree": 0}, "mean_difference": 0.075, "mean_absolute_difference_as_percent_of_the_mean_size": 8.2}, "RPBE against r²SCAN+rVV10": {"on_each_pair's_order": {"agree": 1, "disagree": 0}, "mean_difference": 0.51, "mean_absolute_difference_as_percent_of_the_mean_size": 55.4}}}, {"quantity": "the reaction energy, in eV", "methods_and_checks": ["Plane-wave PAW DFT on slabs in VASP 6.6.1, with no zero-point terms. A learned potential proposed the structures, r²SCAN+rVV10 converged them, and any other method is a single point on those. This sort of step hasn't been checked against measurements. Where 17 of our saddles' energies from the gas were set against experiments, mostly for small molecules on silicon and metals, r²SCAN+rVV10 was off by 0.38 eV on average (70% of their mean size), and too low in 16. On the same structures the error was 0.30 eV (55%) in rev-vdW-DF2, 0.28 eV (51%) in RPBE. These checks, and any counts of repeated searches, are from calculations in our DFT code, another code. On our DFT code's structures for 81 cases, VASP's barriers and energies differed from that code's by a mean 0.016 eV in r²SCAN+rVV10 (1.4% of their mean size), by 0.009 eV or less in HSE06-D3(BJ) and RPBE (under 1%), and by 0.031 eV in rev-vdW-DF2 (3%). In the 38 quickest of 64 cases that were repeated whole, r²SCAN+rVV10's values differed by a median 0.013 eV (1%). But three of those searches ended with another path or site, and had values up to fourfold, or 1.5 eV, apart. RPBE has no dispersion term, so can put a state that dispersion binds, as it does a large adsorbed molecule, far too high. The methods' agreement is therefore also counted without it. A value “on a cluster” is a hybrid's on the slab, corrected to the named method on a cluster that is cut from it, and so isn't independent of that hybrid's."], "agreement": {"margin": 0.03, "all methods but RPBE and CCSD(T) on a cluster and ωB97M-V on a cluster": {"on_each_pair's_order": {"agree": 1, "disagree": 0}}, "all methods": {"on_each_pair's_order": {"agree": 1, "disagree": 0}}, "HSE06-D3(BJ) against r²SCAN+rVV10": {"on_each_pair's_order": {"agree": 1, "disagree": 0}, "mean_difference": 0.055, "mean_absolute_difference_as_percent_of_the_mean_size": 1.2}, "rev-vdW-DF2 against r²SCAN+rVV10": {"on_each_pair's_order": {"agree": 1, "disagree": 0}, "mean_difference": 0.145, "mean_absolute_difference_as_percent_of_the_mean_size": 3.2}, "RPBE against r²SCAN+rVV10": {"on_each_pair's_order": {"agree": 1, "disagree": 0}, "mean_difference": 0.41, "mean_absolute_difference_as_percent_of_the_mean_size": 9.1}}}]}